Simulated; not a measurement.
{"formula": "Sc5O7", "space_group": "C2/m", "property": "electric field gradients and quadrupole couplings", "method": {"name": "r²SCAN", "program": "dft", "known_error": "In our tests on 74 crystals, 83 quadrupole couplings of various elements lay typically 10% from the measured ones, and within 25% four times in five, though small ones can be far off."}, "notes": ["The gradients are for atoms at rest. Vzz is the tensor's principal value of largest size. A coupling is the size of eQVzz/h, for the isotope's tabulated quadrupole moment Q (Stone, IAEA, INDC(NDS)-0833, 2021). A site's number counts its element's sites in the structure's order."], "caution": "Some of these results are doubtful; see the notes after them.", "values": {"sites": {"Sc1": {"Vzz_1e21_V_per_m2": -3.06, "asymmetry": 0.21, "Vzz_axis": "at 25° to its shortest bond (to O)", "isotope": "45Sc", "quadrupole_coupling_size_MHz": 16.3, "highest_NQR_line_MHz": 3.47}, "Sc2": {"Vzz_1e21_V_per_m2": -1.11, "asymmetry": 0.79, "Vzz_axis": "at 46° to its shortest bond (to O)", "isotope": "45Sc", "quadrupole_coupling_size_MHz": 5.92, "highest_NQR_line_MHz": 1.18}, "Sc3": {"Vzz_1e21_V_per_m2": 3.99, "asymmetry": 0.85, "Vzz_axis": "at 89° to its shortest bond (to O)", "isotope": "45Sc", "quadrupole_coupling_size_MHz": 21.2, "highest_NQR_line_MHz": 4.2}, "O1": {"Vzz_1e21_V_per_m2": -0.66, "asymmetry": 0.58, "isotope": "17O", "quadrupole_coupling_size_MHz": 0.406, "highest_NQR_line_MHz": 0.115}, "O2": {"Vzz_1e21_V_per_m2": -1.58, "asymmetry": 0.59, "isotope": "17O", "quadrupole_coupling_size_MHz": 0.979, "highest_NQR_line_MHz": 0.277}, "O3": {"Vzz_1e21_V_per_m2": -2.02, "asymmetry": 0.21, "isotope": "17O", "quadrupole_coupling_size_MHz": 1.25, "highest_NQR_line_MHz": 0.373}, "O4": {"Vzz_1e21_V_per_m2": -1.54, "asymmetry": 0.11, "isotope": "17O", "quadrupole_coupling_size_MHz": 0.952, "highest_NQR_line_MHz": 0.285}}}, "structure": {"cell": {"a": 10.108, "b": 3, "c": 8.972, "beta": 105.46}, "sites": [["Sc", "2a", 0, 0, 0], ["Sc", "4i", 0.109, 0, 0.4169], ["Sc", "4i", 0.3025, 0, 0.189], ["O", "2d", 0, 0.5, 0.5], ["O", "4i", 0.0447, 0, 0.7872], ["O", "4i", 0.2604, 0, 0.6422], ["O", "4i", 0.3428, 0, 0.9473]], "relaxed_in": "r²SCAN", "starting_structure": "a calculated one from the Alexandria database"}, "ground_state": {"method": "r²SCAN", "program": "dft", "energy_above_hull_meV_per_atom": 57, "magnetic_order": "none"}, "notes_on_the_results": {"notes": ["At O1, O2, O3 and O4, a coarser mesh of k-points may change the gradient by up to a quarter, or by 0.04 × 10²¹ V/m² where it is small.", "Where the asymmetry is near 1, Vzz's sign and axis say little."]}, "run_times": {"this_property": ["r²SCAN single point with electric field gradients, 2 runs (12 atoms): 7 s (750 k-points) and 14 s (1,568 k-points) on 16 vCPUs (AMD EPYC)."]}}